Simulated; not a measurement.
{"material": "amorphous H₄₉C₄₀B₁₁ at 1.324 g/cm³", "nominal_atomic_percent": {"B": 11.0, "C": 40.0, "H": 49.0}, "how_its_cells_were_made": "Learned potentials (NEPs) cooled 6 melts of about 153 atoms (starting temperature 3300 to 3800 K) at 7.1 to 33 K/ps, at the stated density. Of several coolings of each, the amorphous one of lowest energy was annealed by the learned potential PET-MAD. The amorphous ones were 5 from NEP89. VASP, in r²SCAN+rVV10 without spin, then relaxed each glass's atoms at 0 K. Springs hindered gas molecules from forming while it was hot. The density is an input. So fast a quench leaves far more dangling bonds than a real film has, and the composition may really crystallise or unmix.", "remarks": ["Some of these results are doubtful; see the notes after them."], "cell": "Number 3 of 5. One cell's values scatter about the glass's.", "atoms_in_the_cell": {"B": 17, "C": 61, "H": 75}, "structure": {"method": "A learned potential's quench, last relaxed in r²SCAN+rVV10 by our DFT code.", "cubic_cell_side_angstrom": 10.755, "positions_angstrom": {"B": [[7.94, 8.8, 7.16], [10.25, 9.14, 1.93], [5.61, 5.4, 1.21], [1.11, 8.3, 2.45], [9.04, 6.97, 1.73], [8.27, 2.57, 3.39], [8.56, 3.12, 5.9], [5.01, 7.74, 7.49], [5.09, 0.48, 2.83], [5.52, 6.37, 2.75], [4.89, 0.89, 6.92], [5.4, 8.75, 9.6], [7.3, 5.43, 0.69], [10.31, 1.4, 0.08], [2.84, 1.06, 2.15], [3.98, 4.4, 8.59], [6.24, 1.93, 5.05]], "C": [[1.17, 9.33, 8.15], [2.31, 9.35, 2.34], [9.41, 3.13, 7.18], [5.3, 2.2, 7.86], [1.73, 2.66, 0.57], [6.92, 1.93, 3.71], [1.09, 0.31, 6.36], [4.51, 6.18, 3.96], [2.71, 5.09, 7.18], [10.32, 6.86, 0.81], [2.06, 10.66, 2.71], [6.14, 3.18, 7.12], [8.9, 7.72, 7.77], [1.5, 4.13, 9.29], [6.5, 1.11, 2.67], [4.89, 4.08, 0.81], [9.76, 2.23, 1.28], [4.16, 0.65, 1.5], [9.01, 3.48, 4.44], [6.09, 6.76, 0.32], [8.19, 5.72, 1.95], [0.25, 3.81, 8.82], [5.22, 5.19, 8.16], [5.4, 9.17, 8.07], [1.13, 1.47, 10.64], [4.21, 7.2, 6.3], [4.82, 7.11, 5.11], [4.35, 9.99, 1.09], [7.72, 4.48, 10.28], [4.75, 10.73, 4.31], [3.72, 7.56, 1.16], [10.44, 3.78, 4.21], [5.63, 7.2, 9.73], [6.96, 9.53, 8.17], [5.35, 6.59, 8.54], [10.5, 3.88, 7.5], [0.92, 9.69, 6.89], [0.18, 4.95, 3.81], [7.91, 9.24, 5.69], [0.37, 8.13, 1.04], [4.93, 1.13, 5.37], [7.08, 5.41, 6.48], [1.82, 3.85, 10.7], [3.5, 9.01, 1.58], [5.09, 6.99, 1.46], [4.08, 2.77, 8.6], [8.61, 2.04, 1.97], [4.43, 10.33, 7.65], [2.9, 6.53, 6.69], [2.51, 4.81, 8.57], [7.85, 8.88, 3.23], [2.15, 2.48, 2.0], [8.24, 8.5, 4.62], [2.57, 4.06, 6.12], [7.11, 2.55, 6.23], [5.45, 9.75, 0.08], [6.1, 4.58, 7.25], [7.48, 1.14, 1.53], [6.77, 5.43, 2.48], [8.78, 8.47, 2.09], [9.44, 0.56, 9.84]], "H": [[3.91, 10.66, 8.57], [6.72, 4.47, 3.0], [1.38, 1.01, 7.15], [8.11, 5.17, 6.73], [0.14, 8.98, 3.13], [5.72, 10.73, 10.43], [10.31, 10.33, 1.79], [3.77, 10.26, 4.41], [9.52, 7.16, 7.07], [6.94, 5.26, 5.41], [10.3, 5.81, 3.65], [7.34, 9.35, 9.19], [1.25, 2.44, 2.61], [1.54, 0.53, 0.29], [8.32, 8.83, 1.15], [3.49, 7.46, 0.09], [6.0, 1.75, 8.59], [9.96, 6.8, 10.52], [6.91, 4.12, 9.65], [10.41, 2.98, 1.71], [2.7, 3.36, 2.34], [4.65, 1.34, 0.81], [10.31, 3.4, 9.56], [8.27, 3.62, 10.67], [5.57, 3.37, 0.35], [4.06, 2.4, 9.63], [6.98, 7.35, 0.56], [7.0, 1.52, 0.62], [5.73, 7.7, 5.0], [8.42, 5.02, 9.63], [1.01, 8.32, 8.5], [6.85, 8.45, 3.07], [9.01, 2.55, 8.02], [2.23, 6.58, 5.82], [0.57, 8.94, 6.18], [1.84, 0.34, 5.56], [0.92, 8.54, 0.18], [7.36, 1.57, 6.7], [9.4, 10.3, 10.26], [3.65, 9.88, 7.03], [8.81, 4.82, 1.99], [4.55, 3.61, 1.74], [7.69, 9.96, 3.24], [4.02, 4.19, 0.18], [1.1, 0.08, 3.19], [8.43, 4.41, 4.26], [3.16, 2.39, 8.16], [0.13, 5.92, 0.95], [2.45, 7.17, 7.45], [8.37, 7.02, 8.43], [6.35, 9.42, 0.63], [8.41, 0.91, 9.73], [1.35, 1.47, 9.57], [9.57, 8.28, 8.43], [4.57, 5.14, 4.33], [8.71, 7.52, 4.76], [0.22, 4.5, 6.76], [7.42, 10.19, 5.45], [1.23, 5.09, 3.58], [3.47, 6.32, 3.64], [3.6, 3.82, 5.8], [1.52, 10.05, 8.88], [2.05, 4.42, 5.24], [0.37, 2.94, 4.37], [7.83, 0.13, 1.27], [2.23, 4.69, 0.49], [4.14, 1.89, 5.2], [2.1, 3.14, 6.46], [7.02, 10.62, 8.06], [1.22, 7.33, 3.16], [2.96, 6.96, 1.67], [9.9, 0.45, 8.85], [0.16, 0.68, 5.91], [5.49, 9.96, 4.58], [6.94, 6.47, 6.68]]}}, "density": {"method": "It's an input.", "g_per_cm3": 1.32}, "pressure": {"method": "The static pressure at that density, in r²SCAN+rVV10 by our DFT code.", "known_error": "It was within 1.5 GPa of VASP's in 19 films. It depends on the quench, and isn't a prediction of a deposited film's stress.", "gpa": 0.9}, "thermal_conductivity": {"method": "Calculated by the harmonic theory of Allen and Feldman, in r²SCAN+rVV10 without spin, by our plane-wave PAW DFT code. That relaxed the cell's atoms again at its volume, to 0.003 eV/Å, and found its force constants by perturbation theory, at 500 eV and the k-point (¼, ¼, ¼). They were interpolated to 4×4×4 wavevectors. The long-ranged forces of the Born charges are left out in this cell, where the filled and empty levels at that k-point, which may be a defect's, lie within 0.5 eV, and the levels there are smeared by 0.05 eV. A mode's diffusivity sums its couplings to the others by the heat flux, and we gave that sum's delta function a Gaussian's standard deviation of 2.2 meV, which is four spacings of the lower half of the modes. The modes have Bose–Einstein statistics, and the structure is frozen at every temperature. Anharmonicity, the long free paths of sound waves, any electrons' heat and a film's interfaces are left out.", "known_error": "It failed its check, and can read far too low. For 17 films of silicon nitride, silicon and carbon at room temperature, it gave a median 0.7 of the measured value, and 0.4 to 1.0 for eight in ten. It told them apart no better than one constant does. Hydrogenated silicon came out at a third of the measured value, and a bulk diamond-like carbon at under a tenth. Three carbon films read 0.8 to 1.5 at room temperature, and 0.4 to 0.9 at 100 K.", "at_300_k_w_per_m_k": 0.574, "along_x_y_and_z_at_300_k_w_per_m_k": [0.622, 0.505, 0.593], "by_temperature_w_per_m_k": {"100 K": 0.269, "150 K": 0.373, "200 K": 0.453, "250 K": 0.519, "300 K": 0.574, "400 K": 0.654, "500 K": 0.709, "600 K": 0.746}}, "notes_on_the_results": {"remarks": ["1 of the 6 melts ended with crystallites or stacked layers, and is left out.", "The cells together hold free molecules, which a real film might lose: 2 C2H6, 1 C3H6."]}, "run_times": ["r²SCAN+rVV10 relaxation, perturbation theory and Allen–Feldman sums in our DFT code (153 atoms): 779 s on 16 vCPUs (AMD EPYC)."]}